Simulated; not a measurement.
{"formula": "ZrMo6S8", "space_group": "R-3", "property": "electric field gradients and quadrupole couplings", "method": {"name": "r²SCAN", "program": "dft", "known_error": "In our tests on 74 crystals, 83 quadrupole couplings of various elements lay typically 10% from the measured ones, and within 25% four times in five, though small ones can be far off."}, "notes": ["The gradients are for atoms at rest. Vzz is the tensor's principal value of largest size. A coupling is the size of eQVzz/h, for the isotope's tabulated quadrupole moment Q (Stone, IAEA, INDC(NDS)-0833, 2021). A site's number counts its element's sites in the structure's order."], "caution": "The crystal's structure or ground state is in some doubt; see the notes after the results.", "values": {"sites": {"Zr": {"Vzz_1e21_V_per_m2": -15.2, "asymmetry": 0.0, "isotope": "91Zr", "quadrupole_coupling_size_MHz": 64.6, "highest_NQR_line_MHz": 19.4}, "Mo": {"Vzz_1e21_V_per_m2": 4.39, "asymmetry": 0.38, "isotope": "95Mo", "quadrupole_coupling_size_MHz": 2.34, "highest_NQR_line_MHz": 0.682}, "S1": {"Vzz_1e21_V_per_m2": 2.47, "asymmetry": 0.0, "Vzz_axis": "along c (towards a neighbouring Zr)", "isotope": "33S", "quadrupole_coupling_size_MHz": 4.14, "highest_NQR_line_MHz": 2.07}, "S2": {"Vzz_1e21_V_per_m2": -4.34, "asymmetry": 0.37, "Vzz_axis": "at 52° to its shortest bond (to Mo)", "isotope": "33S", "quadrupole_coupling_size_MHz": 7.28, "highest_NQR_line_MHz": 3.72}}}, "structure": {"cell": {"a": 9.054, "c": 11.074}, "sites": [["Zr", "3a", 0, 0, 0], ["Mo", "18f", 0.0203, 0.1779, 0.4002], ["S", "6c", 0, 0, 0.2313], ["S", "18f", 0.0089, 0.6199, 0.7482]], "relaxed_in": "r²SCAN", "starting_structure": "a calculated one from the Alexandria database"}, "ground_state": {"method": "r²SCAN", "program": "dft", "energy_above_hull_meV_per_atom": 16, "magnetic_order": "none"}, "notes_on_the_results": {"notes": ["By Löwdin's projections, S1's p orbital along the axis of Vzz holds 1.46 electrons, and the two across it 1.53 each on average; S2's p orbital along the axis of Vzz holds 1.58 electrons, and the two across it 1.49 each on average. These counts move charge from anions to cations, so they compare only between sites with like neighbours, and to about 0.03 electron. In our tests an imbalance of under 0.2 electron followed the gradient poorly.", "The remaining notes are on the crystal's structure and ground state.", "In r²SCAN, a gap as narrow as this crystal's is often half the real one, or less."]}, "run_times": {"this_property": ["r²SCAN single point with electric field gradients (15 atoms, 128 k-points): 13 s on 4 vCPUs (AMD EPYC).", "r²SCAN single point (15 atoms, 128 k-points): 18 s on 4 vCPUs (AMD EPYC).", "Together these used 2.1 vCPU-minutes."]}}